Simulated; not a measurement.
{"formula": "Fr2RbYbF6", "space_group": "Fm-3m", "property": "band gap", "method": {"name": "HSE06, without phonons or spin–orbit coupling", "program": "dft", "known_error": "We have no test on such magnets, and in our tests on 44 magnetic insulators of 3d metals HSE06 missed the measured gap by 0.7 eV on average."}, "notes": ["The least direct gap is taken within one spin.", "Spin–orbit coupling, which is left out, splits a partly filled f shell, and may change this gap markedly.", "The remaining notes are on the crystal's structure and ground state.", "Nearly all the compounds of Fr from which the hull is built are copies of like elements' compounds, so a missing competing phase is likelier than usual.", "r²SCAN binds trivalent Yb too weakly, by about 0.6 eV for each Yb atom beyond its usual error, and divalent YbCl₂ by 0.4, in our tests against measurement. It also puts Yb's filled 4f levels too high, which narrows the gap of a compound of divalent Yb or closes it.", "r²SCAN can choose the wrong magnetic order, or give one to a crystal that really has none."], "caution": "The crystal's structure or ground state is in some doubt; see the notes after the results.", "structure": {"cell": {"a": 9.647}, "sites": [["Fr", "8c", 0.25, 0.25, 0.25], ["Rb", "4a", 0, 0, 0], ["Yb", "4b", 0.5, 0.5, 0.5], ["F", "24e", 0.2784, 0, 0]], "relaxed_in": "r²SCAN", "starting_structure": "a guess, made by putting other elements into another crystal's structure, with its cell estimated from like compounds, by learned potentials and a fit to DFT's volumes"}, "values": {"band_gap_eV": 6.78, "gap_type": "indirect, but nearly direct", "valence_top_at": "X", "conduction_bottom_at": "L", "least_direct_gap_eV": 6.79, "least_direct_gap_at": "X", "band_gap_with_spin_orbit_eV": null}, "ground_state": {"method": "r²SCAN", "program": "dft", "energy_above_hull_meV_per_atom": 0, "band_gap_eV": 1.22, "band_gap_with_spin_orbit_eV": 0.9, "magnetic_order": "ferromagnetic", "kind_of_order_is_decided_in_this_method": false}, "notes_on_the_results": {"notes": ["Both edges belong to the minority spin.", "HSE06 with spin–orbit coupling isn't set up here for magnets. The change that the coupling makes in r²SCAN would leave a gap of 6.46 eV, but what it does to this partly filled shell there needn't hold in HSE06.", "The remaining notes are on the crystal's structure and ground state.", "The magnetic order is undecided, since the lowest states are too close to rank with confidence.", "A distortion to a lower symmetry shifts atoms by up to 0.02 Å, which is averaged out in the structure that is given."]}, "run_times": {"this_property": ["HSE06 single point with band energies (10 atoms, 3×3×3 k-mesh, bands at 4 k-points, spin-polarised): 3.3 min on 16 vCPUs (Intel Xeon)."]}}